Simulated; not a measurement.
{"formula": "SrCaAu2In4", "space_group": "Amm2", "property": "Bader charges", "method": {"name": "r²SCAN, with Bader's analysis of the density", "program": "our DFT code", "known_error": "In our tests on over 100 crystals, our DFT code's and VASP's mean charges of an element differed by 0.01 e in the median, and by about 0.3 e at most, in perchlorates, where our DFT code's match a calculation with all the electrons."}, "notes": ["Sites are numbered by element in the order of the structure's list, and are given only where an element's atoms differ by 0.05 e or more.", "A Bader charge is not an oxidation state: in a salt it's usually smaller, and in an alloy it also counts how the atoms share the space.", "Our own script averages the atoms' charges, and gives any maximum of the density on a bond between two like atoms of a non-metal or metalloid to those atoms.", "Electrons between the atoms, as in an electride, count as an atom's unless the density has a maximum there.", "The values leave out spin–orbit coupling."], "values": {"mean_charges_e": {"Sr": 1.36, "Ca": 1.4, "Au": -1.33, "In": -0.02}, "charges_of_unlike_sites_e": {"Au1": -1.3, "Au2": -1.37}, "mean_basin_volumes_Å3": {"Sr": 19.2, "Ca": 15.2, "Au": 28.9, "In": 26.0}}, "structure": {"cell": {"a": 7.638, "b": 4.653, "c": 11.053}, "sites": [["Sr", "2a", 0, 0, 0], ["Ca", "2b", 0.5, 0, 0.1494], ["Au", "2a", 0, 0, 0.2862], ["Au", "2b", 0.5, 0, 0.864], ["In", "4c", 0.2009, 0, 0.7103], ["In", "4c", 0.305, 0, 0.4362]], "relaxed_in": "r²SCAN", "starting_structure": "a calculated one from the Open Quantum Materials Database"}, "ground_state": {"method": "r²SCAN", "program": "our DFT code", "energy_above_hull_meV_per_atom": 7, "magnetic_order": "none"}, "run_times": {"this_property": ["Our DFT code, r²SCAN single point with Bader charges (8 atoms, 540 k-points): 42 s on 4 vCPUs (AMD EPYC)."]}}